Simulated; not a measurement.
{"formula": "Y3GaO6", "space_group": "Cmc2_1", "property": "Seebeck coefficient against doping and temperature", "of": {"carriers": "electrons"}, "method": {"name": "Boltzmann equation at a constant relaxation time, on HSE06's bands with spin–orbit coupling, as our own script fitted them to its levels and r²SCAN's", "program": "The DFT code and BoltzTraP2 26.3.1", "known_error": "In our only tests with gaps over 1 eV in r²SCAN, on three oxides and TiCoSb, whose gaps reach 2.2 eV, it fell short of all 14 measured coefficients, typically by a third."}, "notes": ["BoltzTraP2 interpolated the bands from 140 k-points that symmetry leaves distinct, and misses further points near the edges by about 1 meV.", "Each mass is that of one parabolic band with as many electrons and the same conductivity or Seebeck coefficient.", "The values without an axis are for grains of all orientations side by side.", "While one sign of carrier conducts, the coefficient depends on how the relaxation time changes with energy, and not on its length. The second set of values has scattering in proportion to the density of states, which in doped crystals missed measurements by more, nearly always falling short, and sometimes had the wrong sign.", "The highest power factor is sought among the dopings of 10¹⁷ to 10²¹ per cm³ that give the coefficient the carriers' own sign, and leave the Fermi level within 0.5 eV of the gap.", "Doping only moves the Fermi level in the static crystal's bands, which is crude at 10²¹ per cm³. Phonon drag and polarons are left out, and whether the crystal can be so doped or so heated isn't calculated.", "The remaining notes are on the crystal's structure and ground state.", "The gap in r²SCAN is typically 20 to 30% too narrow, by our tests."], "caution": "Some of these results are doubtful; see the notes after them.", "structure": {"cell": {"a": 8.845, "b": 11.095, "c": 5.403}, "sites": [["Y", "4a", 0, 0.1023, 0], ["Y", "8b", 0.1933, 0.3946, 0.0467], ["Ga", "4a", 0, 0.3068, 0.5786], ["O", "4a", 0, 0.2849, 0.2421], ["O", "4a", 0, 0.4601, 0.7219], ["O", "8b", 0.1575, 0.2361, 0.7565], ["O", "8b", 0.1604, 0.0167, 0.2742]], "relaxed_in": "r²SCAN", "starting_structure": "a calculated one from the Materials Project"}, "values": {"net_doping_per_cm3": [1e+18, 1e+19, 1e+20, 1e+21], "seebeck_coefficient_microvolt_per_K": {"300 K": [-395, -205, -65, null], "600 K": [-486, -290, -119, null], "900 K": [-539, -343, -160, null]}, "seebeck_coefficient_with_scattering_by_density_of_states_microvolt_per_K": {"300 K": [-344, -161, -38, null], "600 K": [-434, -240, -77, null], "900 K": [-484, -288, -109, null]}, "seebeck_coefficient_by_axis_microvolt_per_K": {"a": {"300 K": [-396, -206, -66, null], "600 K": [-488, -293, -121, null], "900 K": [-544, -347, -165, null]}, "b": {"300 K": [-395, -205, -66, null], "600 K": [-487, -292, -120, null], "900 K": [-542, -345, -163, null]}, "c": {"300 K": [-394, -204, -63, null], "600 K": [-482, -287, -114, null], "900 K": [-533, -336, -152, null]}}, "conductivity_over_relaxation_time_1e18_per_ohm_m_s": {"300 K": [0.059, 0.58, 5.4, null], "600 K": [0.056, 0.56, 5.2, null], "900 K": [0.053, 0.53, 5.0, null]}, "conductivity_over_relaxation_time_by_axis_1e18_per_ohm_m_s": {"a": {"300 K": [0.058, 0.58, 5.5, null], "600 K": [0.056, 0.56, 5.3, null], "900 K": [0.054, 0.53, 5.1, null]}, "b": {"300 K": [0.057, 0.57, 5.3, null], "600 K": [0.055, 0.54, 5.1, null], "900 K": [0.052, 0.52, 4.9, null]}, "c": {"300 K": [0.061, 0.6, 5.5, null], "600 K": [0.057, 0.57, 5.2, null], "900 K": [0.053, 0.53, 4.9, null]}}, "fermi_level_above_the_conduction_band_bottom_eV": {"300 K": [-0.05, 0.02, 0.16, null], "600 K": [-0.16, -0.04, 0.14, null], "900 K": [-0.29, -0.11, 0.11, null]}, "conductivity_mass_in_electron_masses": {"300 K": [0.48, 0.48, 0.52, null], "600 K": [0.5, 0.51, 0.54, null], "900 K": [0.53, 0.54, 0.57, null]}, "seebeck_mass_in_electron_masses": {"300 K": [0.46, 0.47, 0.48, null], "600 K": [0.47, 0.47, 0.48, null], "900 K": [0.48, 0.48, 0.48, null]}, "highest_power_factor_over_relaxation_time_1e10_W_per_m_K2_s": {"300 K": 2.8, "600 K": 7.5, "900 K": 13}, "doping_at_that_power_factor_per_cm3": {"300 K": 3e+19, "600 K": 7e+19, "900 K": 1e+20}, "seebeck_coefficient_at_that_power_factor_microvolt_per_K": {"300 K": -131, "600 K": -141, "900 K": -147}, "gap_of_these_bands_eV": 5.45}, "ground_state": {"method": "r²SCAN", "program": "dft", "energy_above_hull_meV_per_atom": 1, "magnetic_order": "none"}, "notes_on_the_results": {"notes": ["The bands are r²SCAN's, corrected by a fit to HSE06's own levels at 38 k-points. Near the edges the fit misses a point that is left out of it by about 2 meV, on average.", "The bands have a gap of 5.45 eV, against a gap of 4.43 eV in r²SCAN with spin–orbit coupling.", "Within 0.3 eV of their bottom, the conduction bands have minima at Γ (one valley).", "A null Seebeck coefficient at one doping is where the Fermi level would lie over 0.5 eV beyond the gap, which wasn't calculated."]}, "run_times": {"this_property": ["r²SCAN+SOC single point with band energies, 6 runs (20 atoms, 48 k-points): from 44 s (bands at 21 k-points) to 82 s (bands at 8 k-points) on 16 vCPUs (AMD EPYC), summing to 7.0 min.", "Gaussian-process model of a hybrid's correction to the bands, 3 runs: 2 s each on 4 vCPUs (AMD EPYC), summing to 6 s.", "HSE06+SOC single point with band energies, 4 runs (20 atoms, 3×3×3 k-mesh, light settings): from 4.0 min (bands at 6 k-points) to 14 min (bands at 9 k-points) on 32 vCPUs, summing to 34 min.", "BoltzTraP2, band interpolation and Boltzmann transport (20 atoms, 28 bands, 140 irreducible k-points): 7 s on 4 vCPUs (AMD EPYC).", "BoltzTraP2, band interpolation and search for valleys (20 atoms, 28 bands, 140 irreducible k-points): 3 s on 4 vCPUs (AMD EPYC).", "Together these used 20 vCPU-hours."]}}